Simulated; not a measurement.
{"formula": "BaFeF4", "space_group": "Cmc2_1", "property": "the electronic and static permittivities, Born charges and optical vibrations at Γ", "method": {"name": "the dielectric response, starting from the crystal as relaxed in PBE+D3", "program": "our DFT code", "run_in": "PBE+D3", "as_run": ["Our DFT code calculated the response to a field and the vibrations at Γ by perturbation theory in PBE+D3, for the relaxed crystal, in its magnetic order and averaged over that order's domains."], "by_quantity": ["birefringence: PBE+D3, of the electrons alone, at long wavelengths; in size", "refractive index: PBE+D3, of the electrons alone, at long wavelengths"], "in_general": "Perturbation theory gives the electronic permittivity and, except in most magnets, the Born charges. Where it can't take the ground state's functional, another stands in. Harmonic vibrations give the ions' part. Against measurements, r²SCAN's electronic permittivity was typically 5% off (HSE06's 2%), at worst 31% high or 66% low, and the top frequency 3%. Across 120 crystals, r²SCAN's static permittivity was typically 4% off below 20, and 21% above. Our DFT code gives the electrons' response and force constants. A repeat uses VASP. Our own scripts take slopes where runs give only forces or Berry phases, impose symmetry and sum rules, find the modes, and apply Gonze and Lee's formulas.", "caveats": ["In our tests r²SCAN's ε∞ was 7% above measurement in GaAs, but 29% in Cu₂O, whose band edge has d states."]}, "notes": ["Our DFT code calculated the response to a field and the vibrations at Γ by perturbation theory in PBE+D3, for the relaxed crystal, in its magnetic order and averaged over that order's domains."], "caution": "Some of these results are doubtful; see the notes after them.", "structure": {"cell": {"a": 4.316, "b": 14.998, "c": 5.717}, "sites": [["Ba", "4a", 0, 0.1507, 0], ["Fe", "4a", 0, 0.4123, 0.0344], ["F", "4a", 0, 0.0839, 0.5387], ["F", "4a", 0, 0.3026, 0.2376], ["F", "4a", 0, 0.3251, 0.7608], ["F", "4a", 0, 0.469, 0.3897]], "relaxed_in": "PBE+D3", "starting_structure": "a measured one from the Crystallography Open Database"}, "values": {"electronic_permittivity": 2.8, "static_permittivity": 12.8, "refractive_index": 1.674, "birefringence": 0.088, "lowest_optical_vibration_at_Γ_in_cm⁻¹": 54, "highest_vibration_at_Γ_without_the_longitudinal_shift_in_cm⁻¹": 464, "highest_vibration_at_Γ_with_the_longitudinal_shift_in_cm⁻¹": 498}, "notes_on_the_results": {"notes": ["Electronic permittivity ε∞, with the ions held: 2.96 along a, 2.66 along b and 2.78 along c, with a mean of 2.80. Well below the gap and above the vibrations, the mean gives a refractive index of 1.674, and the birefringence is 0.088. In PBE+D3, whose gaps are usually too narrow, the least direct gap is only 0.54 eV, so the index and the figures that follow from it may be too large. In our tests r²SCAN's ε∞ was 7% above measurement in GaAs, but 29% in Cu₂O, whose band edge has d states.", "Born charges in e, as means over directions: Ba +2.73 (principal values +2.40, +2.87 and +2.93), Fe +2.27, F1 −1.23 (principal values −1.92, −1.01 and −0.78), F2 −1.31 (principal values −1.54, −1.25 and −1.13), F3 −1.29 (principal values −1.59, −1.21 and −1.08), F4 −1.18 (principal values −1.69, −0.96 and −0.87). For a shift and a field along c they are +2.76, +2.20, −0.97, −1.26, −1.49 and −1.24.", "Static permittivity, with the ions free and the cell held: 9.83 along a, 16.3 along b and 12.1 along c, with a mean of 12.8. Of the 9.95 that the ions add to the mean, 2.73 comes from the vibration at 54 cm⁻¹ (kinetic energy 63% Ba and 27% F), 1.48 from that at 197 cm⁻¹ (69% F and 27% Fe) and 0.93 from that at 82 cm⁻¹ (47% F, 32% Ba and 21% Fe). The polar vibrations' mean frequency, weighted by what each adds and taken over inverse squares, is 84 cm⁻¹.", "Optical vibrations at Γ, without the longitudinal shift, run from 54 to 464 cm⁻¹, and number 33. The lowest one's kinetic energy is 63% Ba and 27% F, and the highest one's 89% F and 11% Fe. With the field that a long polar wave brings, the highest frequency in any direction is 498 cm⁻¹, and that vibration's kinetic energy is 73% F and 27% Fe."], "on_the_method": {"caveats": ["In PBE+D3, whose gaps are usually too narrow, the least direct gap is only 0.54 eV, so the index and the figures that follow from it may be too large."]}}, "run_times": {"this_calculation": ["Our DFT code, PBE+D3 DFPT Γ-point phonons, permittivity and Born charges with their ground state (24 atoms, 120 k-points, 144-point k-mesh for the field's response in a reduced basis, spin-polarised): 32 min on 32 vCPUs (AMD EPYC)."]}}